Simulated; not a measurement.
{"formula": "TiHg2Cd", "space_group": "P4/mmm", "property": "magnetocrystalline anisotropy and orbital moments", "method": {"name": "r²SCAN with spin–orbit coupling, in the projected form, by second variation, summed by tetrahedra", "program": "dft", "known_error": "On 20 ferromagnetic metals in our tests, given their measured structures and orders, it had the measured easy direction for 16 and the anisotropy constant within a factor of two for 10, but another order can reverse its sign. r²SCAN has no unique form for spins that can tilt. On 60 random magnets with small cells, in the DFT code but with smearing, older PAW data and coarser k-meshes, the spin–orbit part in its multicollinear form, which we trust less, differed from the projected form's by a median of 21%, and had the other sign for 6. In the projected form, second variation came within 10% of self-consistent runs for 56 of the 58 of those that had both."}, "notes": ["The anisotropy field is 2K/M, the magnetic hardness is √(K/μ₀M²), and the bound on the energy product is for a coercivity as large as that field.", "With so heavy an element, second variation can be a third off a self-consistent result.", "The anisotropy is for 0 K, and includes the dipolar energy. We haven't tested the orbital moments against measurements.", "The remaining notes are on the crystal's structure and ground state.", "r²SCAN can give a metal moments that are too large, or that the real one lacks, and can choose the wrong order."], "values": {"anisotropy_constant_MJ_per_m3": 2.19, "anisotropy_energy_meV_per_magnetic_atom": 1.1, "easy_axis": "c", "direction_is_clear_of_the_k_point_error": true, "anisotropy_field_T": 24, "magnetic_hardness_parameter": 7.24, "bound_on_the_energy_product_kJ_per_m3": 10, "spin_magnetisation_T": 0.23, "orbital_moments_μB": {"spins along c": {"Ti": -0.088, "Hg": 0.01}, "spins along [110]": {"Ti": -0.12, "Hg": 0.007}}}, "structure": {"cell": {"a": 4.413, "c": 4.13}, "sites": [["Ti", "1a", 0, 0, 0], ["Hg", "2e", 0, 0.5, 0.5], ["Cd", "1c", 0.5, 0.5, 0]], "relaxed_in": "r²SCAN", "starting_structure": "a calculated one from the Materials Project"}, "ground_state": {"method": "r²SCAN", "program": "dft", "energy_above_hull_meV_per_atom": 60, "magnetic_order": "ferromagnetic"}, "notes_on_the_results": {"notes": ["Spin–orbit coupling is added to the collinear state by second variation. In r²SCAN the spin moments within atomic spheres are Ti 1.31 μB.", "The easy axis is c. Spins at right angles to it, along [110], cost 1.10 meV per magnetic atom more, so K = 2.19 MJ/m³, to within about 0.14 from the k-points and how they are summed.", "In meV per magnetic atom, the energy along [110] less that along c is made of +0.98 from spin–orbit coupling in second variation with smearing, +0.12 from removing the smearing and +0.00 from the dipolar fields between the atoms (without a sample's shape). Half the change in each element's spin–orbit energy is Ti −0.09, Hg +0.90, Cd −0.06. That splits what two elements cause together equally between them, and would add up to the first part if second order were exact.", "Orbital moments are means over a site's atoms, projected on orthogonalised (Löwdin) atomic orbitals, in second variation, and positive where parallel to the atom's spin.", "The dipolar part is summed over the spin density of the run without spin–orbit coupling. It leaves out each atom's field on itself, taking an atom to be all the points that lie nearest to it.", "In its projected form, r²SCAN sees the spin density only along the direction that is being tested, so a tilt of the spins away from that direction has no exchange field.", "The finest k-mesh has 11,664 points. The directions' energies are summed on it by tetrahedra, which have no smearing but converge more slowly with the k-mesh. The density, the spin and orbital moments and the elements' shares have a Gaussian smearing of 0.1 eV. The PAW data and the cutoff, of 429 eV, are the defaults of the DFT code."]}, "run_times": {"this_property": ["r²SCAN single point (4 atoms, 432 k-points, spin-polarised): 10 s on 4 vCPUs (Intel Xeon).", "NumPy and SciPy, dipolar sum over the spin density: 1 s on 4 vCPUs (Intel Xeon).", "r²SCAN single point with force-theorem magnetic anisotropy, continued from the converged state, 2 runs (4 atoms, 432 k-points, spin-polarised): 50 s (3,456-point k-mesh for the non-self-consistent bands) and 1.9 min (11,664-point k-mesh for the non-self-consistent bands) on 4 vCPUs (Intel Xeon).", "Together these used 12 vCPU-minutes."]}}